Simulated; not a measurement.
{"formula": "Ca4Cu3Zn2P5", "space_group": "P6_3/mmc", "property": "effective masses", "method": {"name": "r²SCAN without spin–orbit coupling or phonons, as the bare bands' conductivity masses, averaged over each edge's carriers at 300 K", "program": "The DFT code and BoltzTraP2 26.3.1"}, "notes": ["A carrier's mass is the harmonic mean over directions.", "The distance to the next band is the least at one k-point, among the states within 0.1 eV of the edge.", "Spin–orbit coupling splits a degenerate valence top, and can make the holes' density-of-states mass lighter."], "caution": "Some of these results are doubtful; see the notes after them.", "structure": {"cell": {"a": 4.013, "c": 37.248}, "sites": [["Ca", "4e", 0, 0, 0.0914], ["Ca", "4e", 0, 0, 0.1971], ["Cu", "2c", "1/3", "2/3", 0.25], ["Cu", "4f", "1/3", "2/3", 0.6438], ["Zn", "4f", "1/3", "2/3", 0.0244], ["P", "2d", "1/3", "2/3", 0.75], ["P", "4f", "1/3", "2/3", 0.1442], ["P", "4f", "1/3", "2/3", 0.5432]], "relaxed_in": "r²SCAN", "starting_structure": "a measured one from the Crystallography Open Database"}, "values": {"electron_mass_mₑ": 0.87, "electron_masses_by_direction_mₑ": {"in the ab plane": 0.69, "along c": 1.8}, "electron_density_of_states_mass_mₑ": 2.0, "effective_density_of_conduction_states_at_300_K_per_cm3": 7.1e+19, "conduction_bottom_at": "M", "distance_to_the_next_conduction_band_eV": 0.0, "hole_mass_mₑ": 0.27, "hole_masses_by_direction_mₑ": {"in the ab plane": 0.18, "along c": 8.7}, "hole_density_of_states_mass_mₑ": 0.65, "effective_density_of_valence_states_at_300_K_per_cm3": 1.3e+19, "valence_top_at": "Γ", "distance_to_the_next_valence_band_eV": 0.0}, "ground_state": {"method": "r²SCAN", "program": "dft", "energy_above_hull_meV_per_atom": 0, "magnetic_order": "none"}, "notes_on_the_results": {"notes": ["Two bands meet at the valence top.", "The gap of these bands, 0.10 eV, is well under HSE06's with spin–orbit coupling, 0.58, so a light band's mass is probably too light.", "The remaining notes are on the crystal's structure and ground state.", "In r²SCAN, a gap as narrow as this crystal's is often half the real one, or less."], "on_the_method": {"known_error": "These bands' gap is far from HSE06's, which our tests don't cover, and a light band's mass can then be off by a factor of two or more."}}, "run_times": {"this_property": ["r²SCAN single point with band energies, 5 runs (28 atoms, 64 k-points): from 15 s (bands at 28 k-points) to 2.2 min (bands at 320 k-points) on 16 vCPUs (AMD EPYC), summing to 4.5 min.", "BoltzTraP2, band interpolation and Boltzmann transport (28 atoms, 16 bands, 109 irreducible k-points): 5 s on 4 vCPUs (Intel Xeon).", "Together these used 72 vCPU-minutes."]}}